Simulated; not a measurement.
{"formula": "YTa2Ru3", "space_group": "P4/mmm", "property": "Mössbauer parameters", "of": {"nucleus": "99Ru"}, "method": {"name": "r²SCAN", "program": "dft", "known_error": "In our tests its isomer shifts missed 11 measured ones by 0.06 mm/s on average, of a range of 1.9."}, "notes": ["The parameters are for atoms at rest. Velocities are for the γ ray of 89.4 keV. The coupling is eQVzz, for the excited level's tabulated quadrupole moment Q of +231 mb (Stone, IAEA, INDC(NDS)-0833, 2021). A site's number counts its element's sites in the structure's order.", "The hyperfine field rests on the calculated magnetic order, leaves out its orbital and dipolar parts, which can be as large, and isn't given as a value. In our tests on two oxides, with parallel spins, it was 0.9 and 2.9 times the measured one.", "The isomer shift is against Ru metal, from the density at the nucleus by a straight line that is fitted to the measured shifts of 11 sites. Four of those are complex ions, which we calculated in salts of our own choice. We haven't compared this nucleus's calculated couplings with measured ones.", "Spin–orbit coupling is left out, which can move the gradients at and beside Ta. In our tests it moved some heavy elements' by next to nothing, and Bi's in Bi₂Se₃ by over half.", "The gradients are those of the magnetic state, whose order, uneven filling of the orbitals or slight distortion can give a site a gradient or an asymmetry that the structure's symmetry forbids.", "The remaining notes are on the crystal's structure and ground state.", "r²SCAN can give a metal moments that are too large, or that the real one lacks, and can choose the wrong order."], "structure": {"cell": {"a": 3.16, "c": 10.363}, "sites": [["Y", "1a", 0, 0, 0], ["Ta", "2g", 0, 0, 0.3407], ["Ru", "1d", 0.5, 0.5, 0.5], ["Ru", "2h", 0.5, 0.5, 0.2063]], "relaxed_in": "r²SCAN", "starting_structure": "a calculated one from the Open Quantum Materials Database"}, "values": {"sites": {"Ru1": {"isomer_shift_mm_per_s": -0.06, "quadrupole_coupling_mm_per_s": -0.34, "Vzz_1e21_V_per_m2": -4.36, "asymmetry": 0, "Vzz_axis": "along c (towards a neighbouring Ru)", "contact_hyperfine_field_T": null}, "Ru2": {"isomer_shift_mm_per_s": -0.01, "quadrupole_coupling_mm_per_s": -0.1, "Vzz_1e21_V_per_m2": -1.23, "asymmetry": 0, "Vzz_axis": "along c", "contact_hyperfine_field_T": null}}, "mean_isomer_shift_mm_per_s": -0.03}, "ground_state": {"method": "r²SCAN", "program": "dft", "energy_above_hull_meV_per_atom": 0, "magnetic_order": "antiferromagnetic"}, "notes_on_the_results": {"notes": ["At Ru1 the calculation gives a contact hyperfine field of zero.", "At Ru2, a coarser mesh of k-points changes the quadrupole coupling by 0.01 mm/s.", "At Ru2 the calculation gives a contact hyperfine field of size 7.5 T.", "By Löwdin's projections, Ru1's d orbitals hold 7.34 electrons, and dxy + dx²−y² − (dxz + dyz)/2 − dz² is −0.01, with z along the axis of Vzz; Ru2's d orbitals hold 7.38 electrons, and dxy + dx²−y² − (dxz + dyz)/2 − dz² is −0.09, with z along the axis of Vzz. These counts move charge from anions to cations, so they compare only between sites with like neighbours, and to about 0.03 electron. A positive imbalance makes Vzz more positive, but uneven p orbitals, which aren't counted, often outweigh it."]}, "run_times": {"this_property": ["r²SCAN single point with electric field gradients, 2 runs (12 atoms, spin-polarised): 19 s (484 k-points) and 29 s (900 k-points) on 16 vCPUs (AMD EPYC).", "r²SCAN single point (12 atoms, 484 k-points, spin-polarised): 25 s on 16 vCPUs (AMD EPYC).", "Together these used 19 vCPU-minutes."]}}